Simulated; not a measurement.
{"formula": "ZnNiFe4O8", "space_group": "R3m", "property": "relaxed structure and formation energy", "method": {"name": "r²SCAN+U (U = 2.4 eV on Ni and 2.5 eV on Fe)", "program": "dft", "known_error": "On oxides and halides with a U in our tests, it missed measured formation enthalpies by 0.03 eV per atom and volumes by 1% on average. Its competing phases and elements may have used any of our builds. Put on one zero, their energies agreed within 0.13 meV per atom in nine of ten, but about one magnetic run in fifty ended in another state."}, "notes": ["A learned potential took the relaxation's first steps, and DFT finished it. No distortion of lower symmetry was looked for, except any that an order of spins or orbitals brings, so the crystal may be unstable against one.", "The hull is built from a list of measured and predicted phases of these elements, in the same method. Most of those were relaxed by a learned potential and then loosely by DFT, which in a few left the potential's cell as it was.", "The energies of the metals with a U, and of O₂, F₂ and Cl₂, each have a shift that is fitted to measured formation enthalpies.", "A label such as Fe1 counts that element's sites, in the structure's order.", "The formation energy is relative to hcp Zn, Ni's fitted energy, Fe's fitted energy and O₂'s fitted energy.", "The relaxed crystal is itself among the listed phases, one from the Materials Project.", "In our tests on oxides, the gap in r²SCAN with a U missed measured ones by 0.5 eV on average, and was about as often too wide as too narrow.", "r²SCAN+U can choose the wrong magnetic order, or give one to a crystal that really has none."], "values": {"formation_energy_eV_per_atom": -1.644, "energy_above_hull_meV_per_atom": 8, "band_gap_eV": 1.81, "gap_is_direct": false, "least_direct_gap_eV": 2.28, "density_g_per_cm3": 5.32, "volume_Å3_per_atom": 10.6, "magnetic_order": "ferrimagnetic", "kind_of_order_is_decided_in_this_method": true, "net_moment_μB_per_formula_unit": 12.0, "dimensions_of_bonding": 3, "is_polar": true, "nearest_neighbours_Å": {"Fe–O": 1.9, "Zn–O": 1.95, "Ni–O": 2.05}, "neighbours": {"Zn": "4 O (3 at 1.95 and 1 at 1.97 Å) [ZnO₄ tetrahedron]", "Ni": "6 O (3 at 2.05 and 3 at 2.08 Å) [NiO₆ octahedron, angles 85 to 94°]", "Fe1": "4 O (3 at 1.90 and 1 at 1.92 Å) [FeO₄ tetrahedron]", "Fe2": "6 O at 1.99 to 2.07 Å [FeO₆ octahedron, angles 86 to 94°]", "O1": "1 Zn at 1.97 Å and 3 Fe at 2.02 Å", "O2": "4 Fe (1 at 1.92 and 3 at 2.07 Å)", "O3": "3 Fe (1 at 1.90 and 2 at 2.05 Å) and 1 Ni at 2.08 Å", "O4": "1 Zn at 1.95 Å, 2 Fe at 1.99 Å and 1 Ni at 2.05 Å"}, "shortest_distances_of_other_pairs_Å": {"Ni–Fe": 2.94, "Fe–Fe": 2.94, "Zn–Fe": 3.46, "Zn–Ni": 3.5}, "lowest_mixture_of_other_formulas": [{"formula": "NiFe2O4", "space_group": "Imma", "share_of_atoms": 0.5, "formation_energy_eV_per_atom": -1.598, "structure_is_from": "the Materials Project"}, {"formula": "ZnFe2O4", "space_group": "Fd-3m", "share_of_atoms": 0.5, "formation_energy_eV_per_atom": -1.705, "structure_is_from": "the Materials Project"}], "energy_above_that_mixture_meV_per_atom": 8}, "measured": ["Measured on Zn0.5Ni0.5Fe2O4 (alloy, spinel, Fd-3m): density 5.35 g/cm³ (ceramic, 298 K, X-ray density, X-ray diffraction).", "Measured on Ni0.5Zn0.5Fe2O4 (alloy, Fd-3m): optical gap 1.97 eV (ceramic, direct, sintered at 1000 C).", "Measured on Ni0.5Zn0.5Fe2O4 (alloy, Fd-3m): optical gap 2.02 eV (ceramic, direct, sintered at 700 C).", "Measured on Ni0.5Zn0.5Fe2O4 (alloy, Fd-3m): optical gap 1.98 eV (ceramic, direct, sintered at 900 C).", "Measured on Zn0.5Ni0.5Fe2O4 (alloy, spinel, Fd-3m): saturation moment per atom 0.714 μB (low temperature)."], "structure": {"cell": {"a": 5.959, "c": 14.468}, "sites": [["Zn", "3a", 0, 0, 0], ["Ni", "3a", 0, 0, 0.3774], ["Fe", "3a", 0, 0, 0.7553], ["Fe", "9b", 0.1647, 0.8353, 0.2118], ["O", "3a", 0, 0, 0.136], ["O", "3a", 0, 0, 0.6224], ["O", "9b", 0.1596, 0.8404, 0.4655], ["O", "9b", 0.1783, 0.8217, 0.9555]], "relaxed_in": "r²SCAN+U (U = 2.4 eV on Ni and 2.5 eV on Fe)", "before_relaxation": {"source": "a calculated one from the Materials Project", "space_group": "R3m", "cell": {"a": 5.969, "c": 14.46}, "sites": [["Zn", "3a", 0, 0, 0], ["Ni", "3a", 0, 0, 0.3769], ["Fe", "3a", 0, 0, 0.7546], ["Fe", "9b", 0.1637, 0.8363, 0.2119], ["O", "3a", 0, 0, 0.1358], ["O", "3a", 0, 0, 0.621], ["O", "9b", 0.1587, 0.8413, 0.4646], ["O", "9b", 0.1784, 0.8216, 0.9556]]}}, "notes_on_the_results": {"notes": ["Through its 4 O, Zn shares corners with 3 Ni and 9 Fe. Through its 6 O, Ni shares edges with 6 Fe, and corners with 3 Zn and 3 Fe. Through its 4 O, Fe1 shares corners with 3 Ni and 9 Fe (Fe–O–Fe 123°). Through its 6 O, Fe2 shares edges with 2 Ni and 4 Fe, and corners with 3 Zn and 3 Fe (Fe–O–Fe 123°).", "Another structure of this formula, one from the Materials Project in space group F-43m, lies 54 meV per atom above the crystal.", "Occupations of the d shells' natural orbitals, out of 1 for each spin, with U = 2.5 eV on Fe and 2.4 eV on Ni: Ni, majority 1.00 × 3, 0.99 × 2 and minority 0.99 × 3, 0.16 × 2; Fe1, majority 0.99 × 5 and minority 0.21 × 2, 0.20, 0.13 × 2; Fe2, majority 1.00 × 3, 0.99 × 2 and minority 0.28, 0.27, 0.09, 0.08 × 2.", "The band gap runs from the top of the valence bands at a point near k = (0, 0.24, 0.48) in the majority spin to the bottom of the conduction bands at Γ in the other. The least direct gap within one spin lies at the zone-boundary point k = (0, 0.5, 1). Here k is in the reciprocal axes of the conventional cell."]}, "run_times": {"relaxation_and_ground_state": ["The learned potential PET-OMat, first guess at the structure, which DFT may not use (14 atoms): 10 s on 4 vCPUs (AMD EPYC).", "r²SCAN+U single point, 15 runs: from 8 s (14 atoms, 4×4×4 k-mesh, light settings) to 23 s (14 atoms, 4×4×4 k-mesh, spin-polarised) on 4 vCPUs (AMD EPYC), summing to 4.3 min.", "r²SCAN+U single point, 3 runs (spin-polarised): from 13 s (28 atoms, 32 k-points, light settings) to 15 s (14 atoms, 7×7×7 k-mesh) on 16 vCPUs (AMD EPYC), summing to 42 s.", "r²SCAN+U relaxation, 2 runs (14 atoms, 4×4×4 k-mesh, spin-polarised): 22 s (5 steps) and 23 s (4 steps) on 4 vCPUs (AMD EPYC).", "r²SCAN+U single point with band energies, 3 runs (14 atoms, 7×7×7 k-mesh, spin-polarised): from 15 s (bands at 15 k-points) to 19 s (bands at 41 k-points) on 16 vCPUs (AMD EPYC), summing to 51 s.", "Together these used 46 vCPU-minutes."]}}